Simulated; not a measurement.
{"formula": "Tm(OH)2Cl", "space_group": "P2_1/m", "property": "relaxed structure and formation energy", "method": {"name": "r²SCAN+rVV10", "program": "our DFT code", "known_error": "On layered crystals in our tests, it missed measured formation enthalpies by 0.08 eV per atom and volumes by 1.9% on average. Its competing phases and elements may have used any of our builds. Put on one zero, their energies agreed within 0.13 meV per atom in nine of ten, but about one magnetic run in fifty ended in another state."}, "notes": ["The hull is built from a list of measured and predicted phases of these elements, in the same method. Most of those were relaxed by a learned potential and then loosely by DFT, which in a few left the potential's cell as it was.", "The formation energy leaves out zero-point energy, which matters with so much hydrogen.", "A label such as O1 counts that element's sites, in the structure's order.", "Tm is calculated as trivalent, with its 4f electrons held in the core, so their moment and levels are left out. Its PAW file is pslibrary's, regenerated with an added f projector that was set by agreement with VASP.", "Holding 4f in the core leaves false steps in formation energy from one lanthanide to the next. In our tests against measurement, and relative to La₂O₃, the sesquioxides in plain r²SCAN are bound too weakly by 0.4 eV for each Pr, 0.25 for Nd and 0.1 for Sm, and too strongly by up to 0.1 for Tb to Er and 0.2 for Tm. Gd's and Lu's, with 4f in the valence, are 0.15 and 0.2 too weak on that scale. The steps are smaller in alloys. The energy above the hull mostly cancels these steps. A frozen 4f shell overstates the lanthanides' contraction. In our r²SCAN tests against measured cells, insulators' volumes were typically 2% too large with Pr or Nd and 1 to 2% too small with Dy to Tm, against 0.5% too large with Y, La or Lu. Tm's empty 4f level may really lie below the conduction band, and narrow the gap.", "The gap in r²SCAN+rVV10 is usually too narrow, unless a real 4f level lies inside it."], "structure": {"cell": {"a": 6.102, "b": 3.512, "c": 6.523, "beta": 105.54}, "sites": [["Tm", "2e", 0.2183, 0.25, 0.3917], ["O", "2e", 0.0454, 0.25, 0.6603], ["O", "2e", 0.6048, 0.25, 0.408], ["H", "2e", 0.1375, 0.25, 0.8066], ["H", "2e", 0.6255, 0.25, 0.2658], ["Cl", "2e", 0.7281, 0.25, 0.9256]], "relaxed_in": "r²SCAN+rVV10", "before_relaxation": {"source": "a measured one from the Crystallography Open Database", "space_group": "P2_1/m", "cell": {"a": 6.214, "b": 3.58, "c": 6.572, "beta": 105.8}, "sites": [["Tm", "2e", 0.2184, 0.25, 0.3912], ["O", "2e", 0.0447, 0.25, 0.6597], ["O", "2e", 0.6051, 0.25, 0.4081], ["H", "2e", 0.1506, 0.25, 0.8008], ["H", "2e", 0.6292, 0.25, 0.2668], ["Cl", "2e", 0.7296, 0.25, 0.9254]]}}, "values": {"formation_energy_eV_per_atom": -2.395, "energy_above_hull_meV_per_atom": 0, "band_gap_eV": 5.27, "gap_is_direct": true, "least_direct_gap_eV": 5.27, "density_g_per_cm3": 5.88, "volume_Å3_per_atom": 11.22, "magnetic_order_without_4f_moments": "none", "dimensions_of_bonding": 2, "is_polar": false, "nearest_neighbours_Å": {"O–H": 0.97, "Tm–O": 2.27, "H–Cl": 2.46}, "neighbours": {"Tm": "6 O at 2.27 to 2.34 Å and 2 Cl at 2.80 Å [1 more Cl at 3.65 Å]", "O1": "1 H at 0.97 Å and 3 Tm (1 at 2.27 and 2 at 2.34 Å)", "O2": "1 H at 0.97 Å and 3 Tm (2 at 2.28 and 1 at 2.33 Å)", "H1": "1 O at 0.97 Å, facing 2 Cl at 2.46 Å (O–H···Cl 134°)", "H2": "1 O at 0.97 Å, facing 1 Cl at 2.46 Å (O–H···Cl 173°)", "Cl": "3 H at 2.46 Å (bonded to other atoms) and 2 Tm at 2.80 Å (Tm–Cl–Tm 78°)"}, "shortest_distances_of_other_pairs_Å": {"Tm–Tm": 3.51}, "lowest_mixture_of_other_formulas": [{"formula": "TmCl3·6H2O", "space_group": "P2/c", "share_of_atoms": 0.524, "formation_energy_eV_per_atom": -1.428, "structure_is_by_analogy": true}, {"formula": "TmOCl", "space_group": "R-3m", "share_of_atoms": 0.286, "formation_energy_eV_per_atom": -3.588, "structure_is_from": "the Materials Project"}, {"formula": "TmO(OH)", "space_group": "P2_1/m", "share_of_atoms": 0.191, "formation_energy_eV_per_atom": -3.001, "structure_is_by_analogy": true}], "energy_above_that_mixture_meV_per_atom": -50}, "measured": ["Measured at 140 K: a = 6.214 Å, b = 3.580 Å, c = 6.572 Å and β = 105.80° (Zehnder et al., Inorganic Chemistry, 2010; COD 4315697). The relaxed volume is 4.3% smaller. In the measured cell, the relaxed fractional coordinates put every atom within 0.10 Å of its measured place.", "Measured: volume 11.73 Å³/atom (140 K, diffraction)."], "notes_on_the_results": {"notes": ["DFT reaches this structure both by itself and after a learned potential has taken the relaxation's first steps. No distortion of lower symmetry was looked for, except any that an order of spins or orbitals brings, so the crystal may be unstable against one.", "Through its 6 O and 2 Cl, Tm shares faces with 2 Tm, and edges with 4 Tm.", "The strongest bonds, judged by their lengths, form layers, and the shortest contact between those is H–Cl at 2.46 Å. Between atoms other than H it is O–Cl at 3.21 Å.", "The formation energy is relative to hcp Tm (taken without spin, though weak 5d moments would lower that metal by about 25 meV per atom in r²SCAN with 4f frozen), O₂ molecules, H₂ molecules and Cl₂ molecules.", "Another structure of this formula, a measured one (COD 4315700) in space group Pnma, lies 1 meV per atom below the crystal, which counts as a tie, and has nearly the same volume.", "The relaxed crystal is itself among the listed phases, one from the Materials Project, and the Materials Project or the COD lists a sample in its space group.", "No moments survive from a start with parallel spins.", "The band gap is direct, at Γ."]}, "run_times": {"relaxation_and_ground_state": ["Our DFT code, r²SCAN+rVV10 single point, 2 runs (12 atoms, 72 k-points, spin-polarised): 12 to 13 s each on 4 vCPUs (AMD EPYC).", "Our DFT code, r²SCAN+rVV10 relaxation, 2 runs (12 atoms): 7 s (294 k-points, 2 steps) and 8 s (72 k-points, 8 steps) on 16 vCPUs (AMD EPYC).", "Our DFT code, r²SCAN+rVV10 relaxation, 2 runs (12 atoms, 48 k-points, 6 steps): 9 to 12 s each on 4 vCPUs (AMD EPYC).", "Our DFT code, r²SCAN+rVV10 single point with band energies (12 atoms, 72 k-points, bands at 137 k-points): 9 s on 16 vCPUs (AMD EPYC).", "Our DFT code, r²SCAN+rVV10 single point with band energies (12 atoms, 72 k-points, bands at 5 k-points): 9 s on 4 vCPUs (AMD EPYC).", "Together these used 10 vCPU-minutes."]}}